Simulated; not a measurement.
{"formula": "MnFe2Co3", "space_group": "P4/mmm", "property": "magnetocrystalline anisotropy and orbital moments", "method": {"name": "r²SCAN with spin–orbit coupling, in the projected form, by second variation, summed by tetrahedra", "program": "dft", "known_error": "On 20 ferromagnetic metals in our tests, given their measured structures and orders, it had the measured easy direction for 16 and the anisotropy constant within a factor of two for 10, but another order can reverse its sign. r²SCAN has no unique form for spins that can tilt. On 60 random magnets with small cells, in the DFT code but with smearing, older PAW data and coarser k-meshes, the spin–orbit part in its multicollinear form, which we trust less, differed from the projected form's by a median of 21%, and had the other sign for 6. In the projected form, second variation came within 10% of self-consistent runs for 56 of the 58 of those that had both."}, "notes": ["The anisotropy is for 0 K, and includes the dipolar energy. We haven't tested the orbital moments against measurements.", "An element's sites are numbered as they come in the structure.", "The remaining notes are on the crystal's structure and ground state.", "r²SCAN puts the magnetic metals Cr, Fe and Co too low in energy beside many of their compounds, so one that has been made can seem unstable, most of all where that element is among its competing phases.", "r²SCAN can give a metal moments that are too large, or that the real one lacks, and can choose the wrong order."], "caution": "Some of these results are doubtful; see the notes after them.", "values": {"anisotropy_constant_MJ_per_m3": -0.058, "anisotropy_energy_meV_per_magnetic_atom": -0.0042, "easy_plane_at_right_angles_to": "c", "direction_is_clear_of_the_k_point_error": true, "field_that_turns_it_out_of_the_plane_T": 0.062, "spin_magnetisation_T": 2.36, "orbital_moments_μB": {"spins along c": {"Mn": 0.012, "Fe": 0.049, "Co1": 0.064, "Co2": 0.058}, "spins along a": {"Mn": 0.013, "Fe": 0.049, "Co1": 0.063, "Co2": 0.057}}}, "structure": {"cell": {"a": 2.841, "c": 8.556}, "sites": [["Mn", "1a", 0, 0, 0], ["Fe", "2g", 0, 0, 0.3335], ["Co", "1d", 0.5, 0.5, 0.5], ["Co", "2h", 0.5, 0.5, 0.1752]], "relaxed_in": "r²SCAN", "starting_structure": "a calculated one from the Alexandria database"}, "ground_state": {"method": "r²SCAN", "program": "dft", "energy_above_hull_meV_per_atom": 2, "magnetic_order": "ferromagnetic"}, "notes_on_the_results": {"notes": ["Spin–orbit coupling is added to the collinear state by second variation. In r²SCAN the spin moments within atomic spheres are Mn 3.34, Fe 3.00, Co1 1.86, Co2 1.77 μB. The magnetic atoms are taken to be those of Mn, Fe, Co1 and Co2.", "The spins lie in the plane at right angles to c. Along c they cost 0.0042 meV per magnetic atom more, so K = −0.058 MJ/m³, to within about 0.007 from the k-points and how they are summed.", "In meV per magnetic atom, the energy along a less that along c is made of −0.0041 from spin–orbit coupling in second variation with smearing, +0.0001 from removing the smearing and −0.0002 from the dipolar fields between the atoms (without a sample's shape). Half the change in each element's spin–orbit energy is Mn −0.0069, Fe +0.0090, Co −0.0060. That splits what two elements cause together equally between them, and would add up to the first part if second order were exact.", "Orbital moments are means over a site's atoms, projected on orthogonalised (Löwdin) atomic orbitals, in second variation, and positive where parallel to the atom's spin.", "As a magnet it has no easy axis, and so no magnetic hardness.", "The elements' parts nearly cancel, so second variation may be far off a self-consistent result.", "The dipolar part is summed over the spin density of the run without spin–orbit coupling. It leaves out each atom's field on itself, taking an atom to be all the points that lie nearest to it.", "In its projected form, r²SCAN sees the spin density only along the direction that is being tested, so a tilt of the spins away from that direction has no exchange field.", "The finest k-mesh has 3,888 points. The directions' energies are summed on it by tetrahedra, which have no smearing but converge more slowly with the k-mesh. The density, the spin and orbital moments and the elements' shares have a Gaussian smearing of 0.1 eV. The PAW data and the cutoff, of 561 eV, are the defaults of the DFT code."]}, "run_times": {"this_property": ["r²SCAN single point (6 atoms, 486 k-points, spin-polarised): 14 s on 4 vCPUs (Intel Xeon).", "NumPy and SciPy, dipolar sum over the spin density: 2 s on 4 vCPUs (Intel Xeon).", "r²SCAN single point with force-theorem magnetic anisotropy, continued from the converged state (6 atoms, 486 k-points, 3,888-point k-mesh for the non-self-consistent bands, spin-polarised): 1.8 min on 4 vCPUs (Intel Xeon).", "Together these used 8.3 vCPU-minutes."]}}